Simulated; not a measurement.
{"formula": "CaZnOS", "space_group": "P6_3mc", "property": "the band gap in LAK, TASK, mTASK or HLE17, semilocal stand-ins for a hybrid", "method": {"name": "a meta-GGA made for gaps, starting from the crystal as relaxed in r²SCAN", "program": "VASP 6.6.1", "settings": {"functional": "LAK"}, "run_in": "LAK", "in_general": "Each meta-GGA is self-consistent on the ground state's structure and magnetic order, without spin–orbit coupling. Against measured gaps, our mean signed errors for s–p semiconductors and for insulators over 4.5 eV were: TASK +0.1 and −0.5 eV, mTASK +0.4 and +0.5, LAK −0.2 and −2.4, HLE17 −0.3 and −1.7, and r²SCAN −0.6 and −2.5. All were low for oxides with empty d shells, and TASK averaged −0.7 in oxides and fluorides. VASP gives the levels, and our own scripts find the band edges. Any check in GPAW calls Libxc through a wrapper of our own for LAK and HLE17, and makes some of its PAW files afresh."}, "structure": {"cell": {"a": 3.75, "c": 11.333}, "sites": [["Ca", "2b", "1/3", "2/3", 0], ["Zn", "2a", 0, 0, 0.229], ["O", "2a", 0, 0, 0.0616], ["S", "2b", "1/3", "2/3", 0.3107]], "relaxed_in": "r²SCAN", "starting_structure": "a calculated one from the Materials Project"}, "values": {"band_gap_in_LAK_in_eV": 3.79, "excess_of_the_least_direct_gap_over_the_band_gap_in_LAK_in_eV": 0}, "notes_on_the_results": {"notes": ["Band gap in LAK, by VASP, on the structure that r²SCAN gave: 3.79 eV, direct, at Γ.", "Band gap in r²SCAN itself, by our DFT code in the ground state: 3.39 eV, direct, at Γ."]}, "run_times": {"this_calculation": ["VASP, LAK ground state and band-edge search (8 atoms, 72 k-points): 2.2 min on 16 vCPUs (AMD EPYC)."]}}